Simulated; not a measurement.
{"formula": "Rb2AgBr3", "space_group": "Pnma", "property": "band gap under pressure", "method": {"name": "r²SCAN+rVV10, from cells of slightly less and more volume with the shape and atoms relaxed, at 0 K", "program": "dft", "known_error": "In our tests of r²SCAN on nine mostly stiff crystals without moments, the gap's dE/d ln V was on average 1.0 eV from the measured one and its dE/dP 7 meV per GPa, though a soft crystal's error per GPa can be many times that."}, "notes": ["The remaining notes are on the crystal's structure and ground state.", "r²SCAN+rVV10 puts Cu's and Ag's filled d levels too high, so such a compound's gap is typically 1 to 2 eV too narrow, and can close."], "values": {"gap_slope_with_pressure_meV_per_GPa": 59.7, "gap_slope_with_log_volume_eV": -1.08, "least_direct_gap_slope_with_log_volume_eV": -1.27, "hydrostatic_bulk_modulus_GPa": 18.0}, "measured": ["Measured: bulk modulus 17.5 GPa (single crystal, 293 K, single-crystal X-ray diffraction in a diamond anvil cell)."], "structure": {"cell": {"a": 9.474, "b": 4.627, "c": 18.512}, "sites": [["Rb", "4c", 0.073, 0.25, 0.2116], ["Rb", "4c", 0.248, 0.25, 0.9591], ["Ag", "4c", 0.1281, 0.25, 0.6348], ["Br", "4c", 0.0036, 0.25, 0.4009], ["Br", "4c", 0.1936, 0.25, 0.7767], ["Br", "4c", 0.3846, 0.25, 0.5722]], "relaxed_in": "r²SCAN+rVV10", "starting_structure": "a calculated one from the Materials Project"}, "ground_state": {"method": "r²SCAN+rVV10", "program": "dft", "energy_above_hull_meV_per_atom": 0, "band_gap_eV": 3.18, "magnetic_order": "none"}, "notes_on_the_results": {"notes": ["With 2% less and more volume (steps of 0.02 in ln V), and the shape and atoms relaxed, the pressure changes by +0.38 and −0.34 GPa, which is a bulk modulus of 18.0 GPa. Each 1% of volume changes a by 0.39%, b by 0.27% and c by 0.34%.", "The r²SCAN+rVV10 gap changes by +22 meV when squeezed and by −21 meV when stretched, so dE/d ln V is −1.08 eV and dE/dP is 59.7 meV per GPa.", "The least direct gap changes by +26 meV when squeezed and by −25 meV when stretched, so its dE/d ln V is −1.27 eV and its dE/dP is 70.6 meV per GPa."]}, "run_times": {"this_property": ["r²SCAN+rVV10 relaxation in a fixed cell, 6 runs (24 atoms, 60 k-points): from 17 s (1 step) to 38 s (4 steps) on 16 vCPUs (AMD EPYC), summing to 2.6 min.", "r²SCAN+rVV10 single point with band energies, 3 runs (24 atoms, 12 k-points, bands at 50 k-points): 22 to 30 s each on 16 vCPUs (AMD EPYC), summing to 82 s.", "Together these used 63 vCPU-minutes."]}}